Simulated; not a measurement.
{"formula": "Li4MnPu3Se8", "space_group": "R-3m", "property": "Bader charges", "method": {"name": "r²SCAN, with Bader's analysis of the density", "program": "our DFT code", "known_error": "In our tests on over 100 crystals, our DFT code's and VASP's mean charges of an element differed by 0.01 e in the median, and by about 0.3 e at most, in perchlorates, where our DFT code's match a calculation with all the electrons."}, "notes": ["A Bader charge is not an oxidation state: in a salt it's usually smaller, and in an alloy it also counts how the atoms share the space.", "Our own script averages the atoms' charges, and gives any maximum of the density on a bond between two like atoms of a non-metal or metalloid to those atoms.", "Electrons between the atoms, as in an electride, count as an atom's unless the density has a maximum there.", "The values leave out spin–orbit coupling.", "The remaining notes are on the crystal's structure and ground state.", "A partly filled 5f shell has several states in r²SCAN, and a calculation can end in one that is up to 0.1 eV per atom above the lowest, with another gap and another ranking of the magnetic orders.", "Without a U, r²SCAN can turn an insulating sulfide or selenide with moments into a metal, as r²SCAN did GaV₄S₈ in our tests, though most such metals had no gap in HSE06 either.", "r²SCAN can give a metal moments that are too large, or that the real one lacks, and can choose the wrong order."], "caution": "The crystal's structure or ground state is in some doubt; see the notes after the results.", "values": {"mean_charges_e": {"Li": 0.91, "Mn": 1.21, "Pu": 1.76, "Se": -1.27}, "mean_basin_volumes_Å3": {"Li": 4.1, "Mn": 13.1, "Pu": 20.5, "Se": 34.9}}, "structure": {"cell": {"a": 8.146, "c": 19.332}, "sites": [["Li", "3a", 0, 0, 0], ["Li", "9e", 0.5, 0, 0], ["Mn", "3b", 0, 0, 0.5], ["Pu", "9d", 0.5, 0, 0.5], ["Se", "6c", 0, 0, 0.2534], ["Se", "18h", 0.161, 0.839, 0.5823]], "relaxed_in": "r²SCAN", "starting_structure": "a calculated one from the Alexandria database"}, "ground_state": {"method": "r²SCAN", "program": "our DFT code", "energy_above_hull_meV_per_atom": 7, "magnetic_order": "ferromagnetic", "kind_of_order_is_decided_in_this_method": false}, "notes_on_the_results": {"notes": ["The remaining notes are on the crystal's structure and ground state.", "The ground state's moments on plutonium are the spins alone, without the orbital moments that spin–orbit coupling brings. The real moments on plutonium, and their order, may be quite different, or they may vanish.", "The magnetic order is undecided, since the lowest states are too close to rank with confidence.", "The ground state's Fermi level lies less than 0.1 eV below a gap of about 0.3 eV, with 1 hole between them for every 16 atoms. r²SCAN puts the filled 5f levels of plutonium too high and the empty ones too low, which can close a gap, and then makes its magnetic order unreliable.", "Spin–orbit coupling takes the ground state's density of states at the Fermi level from 0.53 to 0.31 per eV per atom. So large a change may come from a sharp peak, and is then unreliable."]}, "run_times": {"this_property": ["Our DFT code, r²SCAN single point with Bader charges (16 atoms, 676 k-points, spin-polarised): 4.0 min on 16 vCPUs (Intel Xeon)."]}}